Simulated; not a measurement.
{"formula": "Y3Pt8In", "space_group": "R3m", "property": "Bader charges", "method": {"name": "r²SCAN, with Bader's analysis of the density", "program": "our DFT code", "known_error": "In our tests on over 100 crystals, our DFT code's and VASP's mean charges of an element differed by 0.01 e in the median, and by about 0.3 e at most, in perchlorates, where our DFT code's match a calculation with all the electrons."}, "notes": ["Sites are numbered by element in the order of the structure's list, and are given only where an element's atoms differ by 0.05 e or more.", "A Bader charge is not an oxidation state: in a salt it's usually smaller, and in an alloy it also counts how the atoms share the space.", "Our own script averages the atoms' charges, and gives any maximum of the density on a bond between two like atoms of a non-metal or metalloid to those atoms.", "Electrons between the atoms, as in an electride, count as an atom's unless the density has a maximum there.", "The values leave out spin–orbit coupling."], "structure": {"cell": {"a": 5.396, "c": 26.403}, "sites": [["Y", "3a", 0, 0, 0], ["Y", "3a", 0, 0, 0.1283], ["Y", "3a", 0, 0, 0.5134], ["Pt", "3a", 0, 0, 0.317], ["Pt", "3a", 0, 0, 0.8173], ["Pt", "9b", 0.1658, 0.8342, 0.4019], ["Pt", "9b", 0.1679, 0.8321, 0.8998], ["In", "3a", 0, 0, 0.6387]], "relaxed_in": "r²SCAN", "starting_structure": "a calculated one from the Alexandria database"}, "values": {"mean_charges_e": {"Y": 1.8, "Pt": -0.75, "In": 0.56}, "charges_of_unlike_sites_e": {"Pt1": -0.7, "Pt2": -0.76, "Pt3": -0.78, "Pt4": -0.73}, "mean_basin_volumes_Å3": {"Y": 14.5, "Pt": 20.0, "In": 18.6}}, "ground_state": {"method": "r²SCAN", "program": "our DFT code", "energy_above_hull_meV_per_atom": 30, "magnetic_order": "none"}, "run_times": {"this_property": ["Our DFT code, r²SCAN single point with Bader charges (12 atoms, 500 k-points): 53 s on 4 vCPUs (AMD EPYC)."]}}